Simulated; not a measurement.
{"formula": "Sr2LaNbO6", "space_group": "P2_1/c", "property": "dielectric response", "method": {"name": "r²SCAN perturbation theory, at 0 K", "program": "dft", "known_error": "In our tests against measurements, in r²SCAN, electronic permittivities under 5, in transition metals' compounds, were typically 10% off (4 crystals), and static ones over 40 were from 6 to 130% too high, the largest worst (8, mostly measured at room temperature)."}, "notes": ["The indices and the reflectance, at normal incidence, hold well below the gap and above the vibrations, and the polarisability is by Clausius and Mossotti's relation. A single permittivity is a mean over directions, and the single index and the reflectance follow from the mean electronic permittivity. The principal indices are listed lowest first, and the birefringence is their spread.", "Tensors have x along a and y in the plane of a and b, and a Born tensor is that of the atom at its site's listed position, with a row for each direction of the field. An element's sites are numbered in the structure's order.", "The listed frequencies are harmonic, at Γ and transverse, with each degenerate set given once. Stability away from Γ wasn't calculated.", "The remaining notes are on the crystal's structure and ground state.", "In a wide-gap oxide of Ti, V, Nb, Ta, Mo or W, the gap in r²SCAN is typically 0 to 15% below the measured edge of absorption, by our tests."], "caution": "The crystal's structure or ground state is in some doubt; see the notes after the results.", "structure": {"cell": {"a": 5.887, "b": 6.072, "c": 10.249, "beta": 124.71}, "sites": [["Sr", "4e", 0.2609, 0.0475, 0.7475], ["La", "2a", 0, 0, 0], ["Nb", "2d", 0.5, 0, 0.5], ["O", "4e", 0.1738, 0.042, 0.2749], ["O", "4e", 0.2743, 0.6825, 0.0484], ["O", "4e", 0.3832, 0.2281, 0.0606]], "relaxed_in": "r²SCAN", "starting_structure": "a calculated one from the Alexandria database"}, "values": {"static_permittivity": 40.3, "electronic_permittivity": 4.3, "ionic_permittivity": 36.0, "refractive_index": 2.07, "principal_refractive_indices": [2.061, 2.076, 2.084], "birefringence": 0.023, "reflectance_below_the_gap": 0.122, "electronic_polarisability_Å3_per_formula_unit": 18.8, "static_permittivity_tensor": [[34.7, 0, 5.2], [0, 35.3, 0], [5.2, 0, 50.8]], "electronic_permittivity_tensor": [[4.3, 0, -0.02], [0, 4.34, 0], [-0.02, 0, 4.25]], "born_charges_e": [{"site": "Sr", "mean": 2.46, "tensor": [[2.52, -0.12, -0.06], [-0.18, 2.48, 0.05], [0.01, 0.1, 2.38]]}, {"site": "La", "mean": 4.71, "tensor": [[4.64, -0.42, 0.59], [0.21, 4.82, 0.14], [-0.4, 0.29, 4.66]]}, {"site": "Nb", "mean": 6.98, "tensor": [[6.99, -0.34, -0.5], [0.13, 7.01, -0.09], [0.28, -0.21, 6.94]]}, {"site": "O1", "mean": -2.77, "tensor": [[-2.02, -0.02, -0.4], [-0.1, -1.73, 0.19], [-0.38, 0.17, -4.55]]}, {"site": "O2", "mean": -2.77, "tensor": [[-3.44, 1.44, 0.22], [1.42, -3.1, -0.05], [0.23, -0.07, -1.78]]}, {"site": "O3", "mean": -2.76, "tensor": [[-2.88, -1.35, 0.2], [-1.39, -3.56, 0.36], [0.19, 0.41, -1.84]]}], "infrared_active_frequencies_cm-1": [73, 77, 82, 97, 101, 108, 117, 140, 140, 148, 150, 152, 165, 189, 200, 213, 238, 239, 247, 264, 301, 310, 313, 316, 356, 358, 412, 430, 436, 440, 445, 460, 484], "permittivity_that_each_adds": [6.19, 0.28, 1.23, 3.47, 0.06, 0.99, 0.12, 3.45, 0.77, 0.06, 2.44, 5.81, 0.51, 0.99, 0.47, 0.08, 0.39, 0.51, 0.17, 1.39, 0.83, 1.68, 0.91, 0.98, 0.2, 0.05, 0.03, 0.27, 0.34, 0.42, 0.4, 0.5, 0.0], "other_optical_frequencies_cm-1": [101, 110, 111, 125, 135, 148, 164, 186, 196, 206, 251, 283, 352, 376, 398, 401, 406, 433, 480, 496, 497, 638, 735, 745], "highest_polar_longitudinal_frequency_cm-1": 672}, "measured": ["Measured on Sr(La0.5Nb0.5)O3 (alloy, P21/c): static permittivity 37 (ceramic, microwave).", "Measured on Sr(La0.5Nb0.5)O3 (alloy, P21/c): static permittivity 27.5 (ceramic, at 8.3 GHz).", "Measured on Sr(La0.5Nb0.5)O3 (alloy): static permittivity 37 (ceramic, microwave frequency)."], "ground_state": {"method": "r²SCAN", "program": "dft", "energy_above_hull_meV_per_atom": 16, "magnetic_order": "none"}, "notes_on_the_results": {"notes": ["Of the 36.0 that the ions add to the mean permittivity, 6.19 comes from the vibration at 73 cm⁻¹ (kinetic energy 35% La, 31% O and 30% Sr), 5.81 from that at 152 cm⁻¹ (53% O, 33% La and 10% Nb) and 3.47 from that at 97 cm⁻¹ (42% Sr, 35% O, 13% Nb and 10% La). The polar vibrations' mean frequency, weighted by what each adds and taken over inverse squares, is 117 cm⁻¹.", "The lowest optical vibration's kinetic energy is 35% La, 31% O and 30% Sr, and the highest one's 100% O.", "The structure's symmetry forbids piezoelectricity.", "The remaining notes are on the crystal's structure and ground state.", "Learned potentials relaxed some other structures of this formula and put them higher, and DFT didn't calculate them, so one may still be lower."]}, "run_times": {"this_property": ["r²SCAN DFPT Γ-point phonons, permittivity and Born charges with their ground state (20 atoms, 36 k-points, further k-points of its own for the field's response): 85 s on 16 vCPUs (Intel Xeon)."]}}